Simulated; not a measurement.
{"formula": "Sr6YCr(BO3)6", "space_group": "R-3", "property": "magnetocrystalline anisotropy and orbital moments", "method": {"name": "r²SCAN with spin–orbit coupling, in the projected form, by second variation", "program": "dft", "known_error": "On insulators with first-row d³ or high-spin d⁵ ions in our tests, it missed the measured anisotropy by up to 0.35 meV per magnetic atom. On eight of those in the DFT code, second variation missed by up to 0.13 meV, which was half of that crystal's measured value, and gave the wrong sign for one with a tiny anisotropy. r²SCAN has no unique form for spins that can tilt. On 60 random magnets with small cells, in the DFT code but with older PAW data and coarser k-meshes, the spin–orbit part in its multicollinear form, which we trust less, differed from the projected form's by a median of 21%, and had the other sign for 6. In the projected form, second variation came within 10% of self-consistent runs for 56 of the 58 of those that had both."}, "notes": ["These values belong to the calculated collinear order, which may well not be the real one, and another order would have others.", "The anisotropy is for 0 K, and includes the dipolar energy. We haven't tested the orbital moments against measurements.", "The remaining notes are on the crystal's structure and ground state.", "In our tests on oxides, the gap in r²SCAN with a U missed measured ones by 0.5 eV on average, and was about as often too wide as too narrow.", "r²SCAN+U can choose the wrong magnetic order, or give one to a crystal that really has none."], "caution": "Some of these results are doubtful; see the notes after them.", "values": {"anisotropy_constant_MJ_per_m3": 0.0034, "anisotropy_energy_meV_per_magnetic_atom": 0.0082, "easy_axis": "c", "direction_is_clear_of_the_known_error": false, "spin_magnetisation_T": 0.09, "orbital_moments_μB": {"spins along c": {"Cr": -0.024}, "spins along a": {"Cr": -0.023}}}, "structure": {"cell": {"a": 12.194, "c": 9.142}, "sites": [["Sr", "18f", 0.0426, 0.4716, 0.3049], ["Y", "3a", 0, 0, 0], ["Cr", "3b", 0, 0, 0.5], ["B", "18f", 0.0571, 0.1924, 0.2414], ["O", "18f", 0.0071, 0.2632, 0.1909], ["O", "18f", 0.0326, 0.8715, 0.1509], ["O", "18f", 0.0432, 0.157, 0.3874]], "relaxed_in": "r²SCAN+U (U = 1 eV on Cr)", "starting_structure": "a calculated one from the Materials Cloud three-dimensional crystals database, as copied in the data set Massive Atomic Diversity"}, "ground_state": {"method": "r²SCAN+U", "program": "dft", "energy_above_hull_meV_per_atom": 0, "magnetic_order": "ferromagnetic", "kind_of_order_is_decided_in_this_method": false}, "notes_on_the_results": {"notes": ["Spin–orbit coupling is added to the collinear state by second variation. In r²SCAN the spin moments within atomic spheres are Cr 2.43 μB. This calculation leaves out the U, so its moments and gap differ from the ground state's. Without spin–orbit coupling, and on a rough k-mesh, the gap is about 3.5 eV.", "The easy axis comes out as c. Spins at right angles to it, along a, cost 0.0082 meV per magnetic atom more, so K = 0.0034 MJ/m³. K is less than semilocal functionals usually miss by in an insulator, so which direction is easier isn't settled.", "In meV per magnetic atom, the energy along a less that along c is made of +0.0114 from spin–orbit coupling in second variation and −0.0032 from the dipolar fields between the atoms (without a sample's shape). Half the change in each element's spin–orbit energy is Sr −0.0009, Y +0.0007, Cr +0.0158, B −0.0002, O −0.0040. That splits what two elements cause together equally between them, and would add up to the first part if second order were exact.", "Orbital moments are means over a site's atoms, projected on orthogonalised (Löwdin) atomic orbitals, in second variation, and positive where parallel to the atom's spin.", "The anisotropy field 2|K|/M would be 0.095 T and the hardness 0.73, but no field, magnetic hardness or energy product is given as a value, since K's sign isn't settled.", "The dipolar part is summed over the spin density of the run without spin–orbit coupling. It leaves out each atom's field on itself, taking an atom to be all the points that lie nearest to it. With touching spheres as the atoms, it would be +0.0021 meV per magnetic atom, in place of −0.0032.", "In its projected form, r²SCAN sees the spin density only along the direction that is being tested, so a tilt of the spins away from that direction has no exchange field.", "The finest k-mesh has 216 points, with a smearing of 0.05 eV. The directions are compared by their free energies at that smearing. The PAW data and the cutoff, of 594 eV, are the defaults of the DFT code.", "The remaining notes are on the crystal's structure and ground state.", "The magnetic order is undecided, since the lowest states are too close to rank with confidence. The spins lie 7.7 Å or more apart and hardly couple, so they would be paramagnetic at all but the lowest temperatures."]}, "run_times": {"this_property": ["r²SCAN single point (32 atoms, 3×3×3 k-mesh, spin-polarised): 22 s on 4 vCPUs (Intel Xeon).", "NumPy and SciPy, dipolar sum over the spin density: 35 s on 4 vCPUs (Intel Xeon).", "r²SCAN single point with force-theorem magnetic anisotropy, continued from the converged state (32 atoms, 3×3×3 k-mesh, 6×6×6 k-mesh for the non-self-consistent bands, spin-polarised): 3.8 min on 4 vCPUs (Intel Xeon).", "Together these used 19 vCPU-minutes."]}}